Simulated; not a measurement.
{"step": "NH3* → NH2* + H*", "face": "D0₂₃-ZrAl₃(110)", "about": "Part of a network of reactions for the thermal atomic layer deposition of ZrAl3 on itself. The slab was cut from the crystal at rev-vdW-DF2's lattice (a = 4.007, c = 17.296 Å), and is 8.6 Å thick, with its lowest 57% of atoms held and Al outermost. In rev-vdW-DF2 it had the lowest surface energy of 26 endings of 5 low-index faces that aren't polar, each in its smallest cell, at chemical potentials midway between those of the film's equilibria with its two neighbouring solids. In rev-vdW-DF2's tests of this slab with Cl, CO and an adatom, a finer k-mesh than the energies' moved an energy of adsorption by up to 0.03 eV (1.9%), a wider cell (where the site was the same) by 0.01 eV (0.7%), and more held layers by 0.05 eV (3.6%), where the percentages are of those energies' mean size. The film is taken to be this form of the crystal, though it may grow in another, or be amorphous.", "method": "Plane-wave PAW DFT in our DFT code. rev-vdW-DF2 made the structures and vibrations, from starts that learned potentials proposed, and r²SCAN+rVV10, optB88-vdW and RPBE are single points on those structures. optB88-vdW is close kin to rev-vdW-DF2, so their agreement shows little, and RPBE has no dispersion, so it binds large fragments too weakly. A star marks what is adsorbed. Each fragment is alone in its cell on a clean face, where a film that grows is crowded and rough. Energies are electronic, with no zero-point energy unless they say so. The slab is Al66Zr18, with its lowest 48 atoms held, in a cell of 1.47 nm² by 25 Å, with a dipole correction. Its k-mesh is 2×2 shifted for structures and 3×3 shifted for energies, which are extrapolated from a Gaussian smearing of 0.2 eV. Each energy had a search for lower electronic states. rev-vdW-DF2's also tested for a magnet, and the other methods have spin only where it found one. Wavenumbers are with the slab held still, so by the reduced mass the stretch of a bond to one of its atoms is too low, by up to about half where that atom is much the lighter. Reactants and products are each at their lowest found, and apart, from runs that aren't among those timed here. Free molecules and solids were relaxed in rev-vdW-DF2 too, in cells and meshes of their own, and each method has one cutoff for them and the slab. Atoms count as bonded within 1.22 times the sum of their covalent radii plus 0.1 Å, and hollows of different stacking aren't told apart.", "search": "The learned potential PET-MAD began 18 scans and 40 guesses with the bonds half made, and refined the lowest, which it also tried at 24 other places. Another learned potential climbed from 32 copies of the lowest tops. DFT tried 3 of the lowest paths, and a lower one may exist. Moves between sites and conformers are taken to be faster than the step. One calculator jumped between all these structures, which is the likely cause of any warning on its trajectory's energy.", "known_errors": ["Against 15 barriers of small molecules on Ru, Rh, Ir and NiAl, derived from measurements (three are those of functionals that match molecular beams, one of them RPBE), the mean absolute error was 0.41 eV (46% of the mean size) in rev-vdW-DF2, 0.50 (55%) in r²SCAN+rVV10, 0.35 (39%) in optB88-vdW and 0.16 (18%) in RPBE. On average rev-vdW-DF2 put the 7 from the gas 0.56 eV (77%) too low, the 5 splittings on the surface 0.29 eV (31%) too low and the 3 recombinations 0.28 eV (22%) too high. In rev-vdW-DF2, 29 differences between them of over 0.2 eV (0.87 on average) were 58% off, and 86% had the right sign. So rev-vdW-DF2 missed our pass mark (0.2 eV and 25%, with differences under 50% off and 85% right in sign). RPBE met it. Trends between faces are barely tested. No measured case had a halogen, a precursor or a large ligand, or was on Mo or a silicide.", "A random 162 steps were searched again on PET-MAD alone, about three times as hard and from another seed. In rev-vdW-DF2 its top was over 0.1 eV lower (about 14% of a typical barrier) in 24, and that much higher in 11. Only 10 of the lower ones were converged saddles that lead to the products, and those were at most 0.5 eV lower.", "As a test of the program alone, VASP made r²SCAN+rVV10 single points on the same structures for 1099 steps of smaller fragments without spin. Its barriers differed from our DFT code's by a mean 0.004 eV (0.6% of their mean size), and by at most 0.03."], "outcome": "The top is a saddle that was converged on DFT's forces, with a negative curvature along its mode. DFT relaxations from its two sides gave the structures before and after it. Those could stop at 0.05 eV/Å, so either may be a shelf and no true minimum.", "top_above_the_reactants_eV": {"rev-vdW-DF2": 1.04, "r²SCAN+rVV10": 1.16, "optB88-vdW": 1.0, "RPBE": 1.1, "range": "0.16 eV, 15% of their mean size (0.16 eV without RPBE)"}, "top_above_the_free_molecule_eV": {"rev-vdW-DF2": 0.11, "r²SCAN+rVV10": 0.13, "optB88-vdW": 0.08, "RPBE": 0.49, "range": "0.41 eV, 202% of their mean size (0.05 eV without RPBE)", "signs": "agree"}, "reaction_energy_eV": {"rev-vdW-DF2": -0.88, "r²SCAN+rVV10": -0.93, "optB88-vdW": -0.92, "RPBE": -0.72, "range": "0.21 eV, 24% of their mean size (0.05 eV without RPBE)", "signs": "agree"}, "rates": {"about": "By transition-state theory, at kT/h over the highest in free energy of the top and the two sides, with no tunnelling, diffusion or count of equivalent paths. Where two fragments meet, a constant is per site, and is to be multiplied by both coverages. The adsorbate's atoms vibrate harmonically on a rigid slab, with imaginary modes and those under 50 cm⁻¹ raised to that, which understates the entropy of what is loosely bound.", "°C": [200, 300, 400], "forward": {"rev-vdW-DF2_zero_point_change_to_the_top_eV": -0.25, "rev-vdW-DF2_prefactor_over_the_top_at_300_°C_per_s": "1.3e+12", "log10_rate_constant_per_s": {"rev-vdW-DF2": [3.7, 5.2, 6.3], "r²SCAN+rVV10": [2.4, 4.2, 5.4], "optB88-vdW": [4.1, 5.5, 6.6], "RPBE": [3.1, 4.7, 5.9], "range": [1.7, 1.3, 1.2], "range_without_RPBE": [1.7, 1.3, 1.2]}}, "backward": {"rev-vdW-DF2_zero_point_change_to_the_top_eV": -0.11, "rev-vdW-DF2_prefactor_over_the_top_at_300_°C_per_s": "4.2e+13", "log10_rate_constant_per_s": {"rev-vdW-DF2": [-5.7, -2.3, 0.2], "r²SCAN+rVV10": [-7.6, -3.8, -1.1], "optB88-vdW": [-5.8, -2.3, 0.2], "RPBE": [-4.7, -1.4, 0.9], "range": [2.9, 2.4, 2.0], "range_without_RPBE": [1.9, 1.5, 1.3]}}, "from_the_gas": {"about": "Of an ideal gas that is trapped at every collision, and then either leaves or takes this step, on 15 sites a nm².", "collisions_per_site_and_s_at_10_Pa": [20000.0, 18000.0, 16000.0], "log10_chance_per_collision": {"rev-vdW-DF2": [-2.4, -2.3, -2.3], "r²SCAN+rVV10": [-2.6, -2.5, -2.4], "optB88-vdW": [-2.0, -2.1, -2.0], "RPBE": [-6.4, -5.6, -5.1], "range": [4.4, 3.5, 3.1], "range_without_RPBE": [0.6, 0.4, 0.4]}}}, "in_rev-vdW-DF2": {"apart": {"NH3*": "N to 1 Al", "H*": "H to 2 Al", "NH2*": "N to 2 Al"}, "along_the_path": {"before": {"eV_against_the_top_on_the_structures_mesh": -1.06, "parting_N1–H3_Å": 1.03, "bonded": "N to 1 Al"}, "top": {"eV_against_the_top_on_the_structures_mesh": 0.0, "parting_N1–H3_Å": 1.55, "bonded": "N to 1 Al; H to 1 Al"}, "after": {"eV_against_the_top_on_the_structures_mesh": -1.21, "parting_N1–H3_Å": 3.04, "bonded": "N to 2 Al; H to 2 Al"}}, "at_the_top": {"bonds_to_the_slab_Å": {"N1–Al(s)": [1.9], "H3–Al(s)": [1.82]}, "own_bonds_Å": {"N1–H2": 1.02, "N1–H4": 1.02}, "bader_charge_e": -0.99, "bader_charges_e": {"N1": -1.33, "H2": 0.36, "H3": -0.38, "H4": 0.36}, "work_function_eV": {"clean": 4.21, "with_it": 4.01}, "largest_move_of_a_slab_atom_Å": 0.27, "wavenumbers_cm-1": "1023i 88 217 268 472 497 620 772 797 1488 3381 3485", "structure_Å": "N1 0.00 0.00 2.05; H2 0.68 -0.50 2.62; H3 -0.98 -1.01 1.39; H4 -0.52 0.67 2.62; Al(s) 0.29 0.30 0.20; Al(s) -1.89 -1.91 0.09"}}, "notes": ["No barrier was sought between the gas and its adsorbed state."], "run_times": ["a search for a fragment's poses with the learned potential PET-MAD (88 atoms): 113 s on 16 vCPUs (Intel Xeon).", "a search for a step's saddles with the learned potential PET-MAD (88 atoms): 1,035 s on 16 vCPUs (AMD EPYC).", "rev-vdW-DF2 search for a saddle and its ends in our DFT code, with the learned potential PET-MAD choosing the steps (88 atoms): 953 s on 16 vCPUs (Intel Xeon).", "rev-vdW-DF2 relaxation of a slab in our DFT code (84 atoms): 34 s on 16 vCPUs (Intel Xeon).", "rev-vdW-DF2 single point on a slab in our DFT code, with a search for lower electronic states, 3 runs (84 to 88 atoms): 63 to 272 s each on 16 vCPUs (AMD EPYC, Intel Xeon).", "r²SCAN+rVV10 single point on a slab in our DFT code, with a search for lower electronic states, 2 runs (84 to 88 atoms): 99 to 198 s each on 16 vCPUs (AMD EPYC).", "optB88-vdW single point on a slab in our DFT code, with a search for lower electronic states, 2 runs (84 to 88 atoms): 32 to 56 s each on 16 vCPUs (AMD EPYC).", "RPBE single point on a slab in our DFT code, with a search for lower electronic states, 2 runs (84 to 88 atoms): 31 to 33 s each on 16 vCPUs (AMD EPYC).", "searches for saddles and their ends with a learned potential, and not DFT (88 atoms): 24 s on one shared H100.", "rev-vdW-DF2 force constants of an adsorbate by finite differences in our DFT code (88 atoms): 310 s on 16 vCPUs (AMD EPYC)."]}